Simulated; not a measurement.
{"formula": "CaAg2(SeO3)2", "space_group": "C2/m", "property": "relaxed structure and formation energy", "method": {"name": "r²SCAN", "program": "dft", "known_error": "On oxides and halides in our tests, it missed measured formation enthalpies by 0.07 eV per atom and volumes by 1% on average. Its competing phases and elements may have used any of our builds. Put on one zero, their energies agreed within 0.13 meV per atom in nine of ten, but about one magnetic run in fifty ended in another state."}, "notes": ["The hull is built from a list of measured and predicted phases of these elements, in the same method. Most of those were relaxed by a learned potential and then loosely by DFT, which in a few left the potential's cell as it was.", "In our tests the cohesive energies of 22 transition metals missed by 0.4 eV per atom on average, and a compound carries its elements' errors in proportion.", "A label such as O1 counts that element's sites, in the structure's order.", "The formation energy is relative to fcc Ag, fcc Ca, trigonal Se and O₂ molecules.", "Our list of phases has no other structure of this formula, so none was compared.", "r²SCAN puts Cu's and Ag's filled d levels too high, so such a compound's gap is typically 0.8 to 1.5 eV too narrow, and can close."], "caution": "Some of these results are doubtful; see the notes after them.", "values": {"formation_energy_eV_per_atom": -1.155, "energy_above_hull_meV_per_atom": 78, "cohesive_energy_eV_per_atom": 3.87, "band_gap_eV": 2.65, "gap_is_direct": false, "least_direct_gap_eV": 2.71, "density_g_per_cm3": 5.35, "volume_Å3_per_atom": 14.38, "magnetic_order": "none", "dimensions_of_bonding": 3, "is_polar": false, "nearest_neighbours_Å": {"Se–O": 1.67, "Ca–O": 2.37, "Ag–O": 2.48}, "neighbours": {"Ag": "7 O (5 at 2.48 to 2.56 and 2 at 2.97 Å) and 1 Ag at 2.78 Å", "Ca": "6 O (4 at 2.37 and 2 at 2.41 Å) [CaO₆ octahedron, angles 81 to 99°]", "Se": "3 O (1 at 1.67 and 2 at 1.73 Å) [SeO₃ trigonal pyramid]", "O1": "1 Se at 1.67 Å, 1 Ca at 2.41 Å and 1 Ag at 2.52 Å", "O2": "1 Se at 1.73 Å, 1 Ca at 2.37 Å and 3 Ag (1 at 2.48, 1 at 2.56 and 1 at 2.97 Å)"}, "shortest_distances_of_other_pairs_Å": {"Ag–Se": 3.2, "Ag–Ca": 3.76}, "lowest_mixture_of_other_formulas": [{"formula": "Ag2SeO3", "space_group": "P2_1/c", "share_of_atoms": 0.545, "formation_energy_eV_per_atom": -0.561, "structure_is_from": "the Materials Project"}, {"formula": "CaSeO3", "space_group": "P2_1/c", "share_of_atoms": 0.455, "formation_energy_eV_per_atom": -2.038, "structure_is_from": "the Materials Project"}], "energy_above_that_mixture_meV_per_atom": 78}, "structure": {"cell": {"a": 8.787, "b": 5.734, "c": 7.022, "beta": 116.57}, "sites": [["Ag", "4i", 0.1767, 0, 0.6019], ["Ca", "2a", 0, 0, 0], ["Se", "4i", 0.4219, 0, 0.2535], ["O", "4i", 0.2744, 0, 0.9989], ["O", "8j", 0.0565, 0.2702, 0.2784]], "relaxed_in": "r²SCAN", "before_relaxation": {"source": "a calculated one from the Alexandria database", "space_group": "C2/m", "cell": {"a": 9.135, "b": 5.872, "c": 7.133, "beta": 118.62}, "sites": [["Ag", "4i", 0.1772, 0, 0.6034], ["Ca", "2a", 0, 0, 0], ["Se", "4i", 0.4272, 0, 0.2541], ["O", "4i", 0.2673, 0, 0.999], ["O", "8j", 0.0592, 0.2724, 0.2751]]}}, "notes_on_the_results": {"notes": ["DFT reaches this structure both by itself and after a learned potential has taken the relaxation's first steps. No distortion of lower symmetry was looked for, except any that an order of spins or orbitals brings, so the crystal may be unstable against one.", "In a separate calculation of its elastic constants at 0 K, a strain lowered the structure's energy, so it came out mechanically unstable. These values are for it undistorted.", "Through its 7 O, Ag shares faces with 1 Ag and 1 Ca, edges with 2 Ag, 1 Ca and 1 Se, and corners with 4 Ag, 2 Ca and 5 Se. Through its 6 O, Ca shares faces with 2 Ag, edges with 2 Ag, and corners with 4 Ag and 6 Se. Through its 3 O, Se shares an edge with 1 Ag, and corners with 5 Ag and 3 Ca.", "No moments survive from a start with parallel spins.", "The band gap is indirect, from the zone-boundary point k = (1, 0, 0) to Γ. The least direct gap lies at Γ. Here k is in the reciprocal axes of the conventional cell."]}, "run_times": {"relaxation_and_ground_state": ["The learned potential PET-MAD, first guess at the structure, which DFT may not use (11 atoms): 12 s on 4 vCPUs (AMD EPYC).", "r²SCAN single point, 3 runs (11 atoms): from 13 s (60 k-points, spin-polarised) to 17 s (245 k-points) on 4 vCPUs (AMD EPYC), summing to 44 s.", "r²SCAN relaxation, 2 runs (11 atoms): 19 s (45 k-points, 7 steps) and 26 s (75 k-points, 11 steps) on 4 vCPUs (AMD EPYC).", "r²SCAN single point with band energies (11 atoms, 60 k-points, bands at 132 k-points): 8 s on 16 vCPUs (AMD EPYC).", "r²SCAN single point with band energies (11 atoms, 60 k-points, bands at 10 k-points): 11 s on 4 vCPUs (AMD EPYC).", "Together these used 9.6 vCPU-minutes."]}}